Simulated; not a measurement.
{"formula": "CuMnS2", "space_group": "I-42d", "property": "band gap", "method": {"name": "HSE06, without phonons or spin–orbit coupling", "program": "dft", "known_error": "In our tests HSE06 and r²SCAN disagreed on which magnets are half-metals, as on Co₂MnSi and Co₂FeSi, and we have no test of one spin's gap against measurement."}, "notes": ["HSE06 exaggerates a metal's splitting of the spins, and can make a half-metal of one that really has no such gap, or no moments.", "The calculation keeps the crystal's symmetry, so it could miss a gap that needs orbitals or charges to order, or atoms to pair.", "The remaining notes are on the crystal's structure and ground state.", "Without a U, r²SCAN can turn an insulating sulfide or selenide with moments into a metal, as r²SCAN did GaV₄S₈ in our tests, though most such metals had no gap in HSE06 either.", "r²SCAN can give a metal moments that are too large, or that the real one lacks, and can choose the wrong order."], "caution": "The crystal's structure or ground state is in some doubt; see the notes after the results.", "structure": {"cell": {"a": 5.317, "c": 10.72}, "sites": [["Cu", "4a", 0, 0, 0], ["Mn", "4b", 0, 0, 0.5], ["S", "8d", 0.2386, 0.25, 0.125]], "relaxed_in": "r²SCAN", "starting_structure": "a calculated one from the Open Quantum Materials Database"}, "values": {"band_gap_eV": 0.0, "gap_of_one_spin_eV": 3.19}, "ground_state": {"method": "r²SCAN", "program": "dft", "energy_above_hull_meV_per_atom": 14, "band_gap_eV": 0.0, "magnetic_order": "ferromagnetic"}, "notes_on_the_results": {"notes": ["It is a half-metal in HSE06: the minority spin has a gap of 3.19 eV, with the Fermi level about 0.9 eV above the gap's lower edge.", "In r²SCAN it is a half-metal too.", "The remaining notes are on the crystal's structure and ground state.", "The Mn ions lie on a symmetry axis and, by a rough count from the net moment, may have their d level partly filled, and no run started from a Jahn–Teller distortion that alternates from ion to ion. So r²SCAN could have missed a gap that needs such a distortion, or an order of the orbitals or charges."]}, "run_times": {"this_property": ["HSE06 single point with band energies, 2 runs (8 atoms, 5×5×5 k-mesh, bands at 11 k-points, spin-polarised): 66 to 76 s each on 16 vCPUs (AMD EPYC).", "PBEsol+U single point, 2 runs (8 atoms, 16 k-points, spin-polarised): 6 to 7 s each on 4 vCPUs (AMD EPYC).", "PBEsol+U search for the lowest filling of the orbitals (8 atoms, 16 k-points, spin-polarised, light settings): 5 s on 4 vCPUs (AMD EPYC).", "Together these used 39 vCPU-minutes."]}}